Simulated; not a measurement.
{"formula": "La2RuIn8", "space_group": "P4/mmm", "property": "relaxed structure and formation energy", "method": {"name": "r²SCAN", "program": "dft", "known_error": "On alloys and other crystals with few anions or none in our tests, it missed measured formation enthalpies by 0.05 eV per atom and volumes by 1.5% on average. Its competing phases and elements may have used any of our builds. Put on one zero, their energies agreed within 0.13 meV per atom in nine of ten, but about one magnetic run in fifty ended in another state."}, "notes": ["A learned potential took the relaxation's first steps, and DFT finished it. No distortion of lower symmetry was looked for, except any that an order of spins or orbitals brings, so the crystal may be unstable against one.", "The hull is built from a list of measured and predicted phases of these elements, in the same method. Most of those were relaxed by a learned potential and then loosely by DFT, which in a few left the potential's cell as it was.", "In our tests the cohesive energies of 22 transition metals missed by 0.4 eV per atom on average, and a compound carries its elements' errors in proportion.", "The states at the Fermi level are averaged over about 0.1 eV.", "A label such as In1 counts that element's sites, in the structure's order.", "The formation energy is relative to double hcp La, hcp Ru and tetragonal In.", "Our list of phases has no other structure of this formula, so none was compared."], "values": {"formation_energy_eV_per_atom": -0.493, "energy_above_hull_meV_per_atom": 4, "cohesive_energy_eV_per_atom": 3.52, "band_gap_eV": 0.0, "states_at_fermi_level_per_eV_per_atom": 0.38, "unenhanced_sommerfeld_coefficient_mJ_per_K2_per_mol_of_atoms": 0.91, "density_g_per_cm3": 7.77, "volume_Å3_per_atom": 25.22, "magnetic_order": "none", "dimensions_of_bonding": 3, "is_polar": false, "nearest_neighbours_Å": {"Ru–In": 2.77, "In–In": 2.91, "La–In": 3.33}, "neighbours": {"La": "12 In (8 at 3.33 and 4 at 3.39 Å)", "Ru": "8 In at 2.77 Å [cube]", "In1": "8 In (4 at 3.33 and 4 at 3.39 Å) and 4 La at 3.39 Å [cuboctahedron]", "In2": "8 In (4 at 3.33 and 4 at 3.39 Å) and 4 La at 3.33 Å [cuboctahedron]", "In3": "2 Ru at 2.77 Å, 7 In (1 at 2.91 and 6 at 3.33 Å) and 2 La at 3.33 Å"}, "shortest_distances_of_other_pairs_Å": {"La–Ru": 3.81}, "lowest_mixture_of_other_formulas": [{"formula": "La4RuIn12", "space_group": "Im-3m", "share_of_atoms": 0.515, "formation_energy_eV_per_atom": -0.57, "structure_is_by_analogy": true}, {"formula": "RuIn3", "space_group": "P4_2/mnm", "share_of_atoms": 0.242, "formation_energy_eV_per_atom": -0.243, "structure_is_from": "the Materials Project"}, {"formula": "LaIn3", "space_group": "P6_3/mmc", "share_of_atoms": 0.242, "formation_energy_eV_per_atom": -0.598, "structure_is_by_analogy": true}], "energy_above_that_mixture_meV_per_atom": 4}, "structure": {"cell": {"a": 4.714, "c": 12.483}, "sites": [["La", "2g", 0, 0, 0.3052], ["Ru", "1a", 0, 0, 0], ["In", "2e", 0, 0.5, 0.5], ["In", "2h", 0.5, 0.5, 0.3051], ["In", "4i", 0, 0.5, 0.1166]], "relaxed_in": "r²SCAN", "before_relaxation": {"source": "a calculated one, made by putting other elements into a structure from the Materials Project or the Crystallography Open Database and relaxing it with the learned potential PET-OMat", "space_group": "P4/mmm", "cell": {"a": 4.765, "c": 12.468}, "sites": [["La", "2g", 0, 0, 0.3041], ["Ru", "1a", 0, 0, 0], ["In", "2e", 0, 0.5, 0.5], ["In", "2h", 0.5, 0.5, 0.3099], ["In", "4i", 0, 0.5, 0.1178]]}}, "notes_on_the_results": {"notes": ["The relaxed crystal is itself among the listed phases, one from OQMD.", "No lower state came from starting with parallel or opposed spins."]}, "run_times": {"relaxation_and_ground_state": ["The learned potential PET-MAD, first guess at the structure, which DFT may not use (11 atoms): 9 s on 4 vCPUs (AMD EPYC).", "r²SCAN single point, 5 runs (11 atoms): from 12 s (128 k-points, light settings) to 20 s (324 k-points) on 4 vCPUs (AMD EPYC), summing to 80 s.", "r²SCAN single point, 3 runs (22 atoms, 64 k-points, spin-polarised, light settings): 12 to 14 s each on 16 vCPUs (AMD EPYC), summing to 38 s.", "r²SCAN relaxation (11 atoms, 128 k-points, 5 steps): 8 s on 16 vCPUs (AMD EPYC).", "r²SCAN single point with band energies (11 atoms, 196 k-points, bands at 104 k-points): 11 s on 16 vCPUs (AMD EPYC).", "Together these used 21 vCPU-minutes."]}}